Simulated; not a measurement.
{"formula": "K2TlTeS", "space_group": "P2_1/m", "property": "plasma frequency and Fermi velocity", "method": {"name": "r²SCAN+rVV10", "program": "The DFT code and BoltzTraP2 26.3.1", "known_error": "In our tests on 28 metals, its plasma frequencies missed the measured ones by 13% in the median and were mostly too high, most of all in the magnets Fe and FeSn, at 1.7 and 2.6 times the measured."}, "notes": ["BoltzTraP2 interpolated the bands from 475 irreducible k-points. The sums over the Fermi surface are at 300 K, without spin–orbit coupling. The plasma frequency is Drude's, unscreened. All electrons are taken to have one mean free path λ, which isn't calculated. Correlations that make electrons heavier are left out."], "caution": "Some of these results are doubtful; see the notes after them.", "values": {"plasma_frequency_eV": 2.77, "rms_fermi_velocity_1e5_m_per_s": 9.08, "resistivity_times_mean_free_path_1e-16_ohm_m2": 58.1, "lowest_plasma_frequency_eV": 0.12, "highest_plasma_frequency_eV": 4.8, "resistivity_times_mean_free_path_along_best_axis_1e-16_ohm_m2": 19.4, "resistivity_times_mean_free_path_along_worst_axis_1e-16_ohm_m2": null}, "structure": {"cell": {"a": 7.875, "b": 5.497, "c": 7.641, "beta": 91.72}, "sites": [["K", "2e", 0.0037, 0.25, 0.2058], ["K", "2e", 0.4552, 0.25, 0.1396], ["Tl", "2e", 0.6778, 0.25, 0.5561], ["Te", "2e", 0.2765, 0.25, 0.5973], ["S", "2e", 0.7615, 0.25, 0.8833]], "relaxed_in": "r²SCAN+rVV10", "starting_structure": "a calculated one from the Alexandria database"}, "ground_state": {"method": "r²SCAN+rVV10", "program": "dft", "energy_above_hull_meV_per_atom": 28, "magnetic_order": "none"}, "notes_on_the_results": {"notes": ["The plasma frequency is 4.80 eV along b, 0.25 at 12° from the normal to the ab plane and 0.12 at 12° from a, with a root mean square of 2.77. On their own k-mesh, these sums have 0.12 states per eV and atom at the Fermi level.", "The resistivity times λ is 19.4 × 10⁻¹⁶ Ω m² along b, 7000 at 12° from the normal to the ab plane and 28000 at 12° from a, with a harmonic mean of 58.1. A product of over 999 isn't given as a value, since it is only rough, and the k-mesh's noise can make it far too low.", "A plasma frequency under 0.2 eV may be mostly the k-mesh's noise.", "Its free electrons move almost only along one direction. Such a metal often opens a gap by a Peierls distortion, which needs a larger cell or less symmetry than the relaxation allows."]}, "run_times": {"this_property": ["r²SCAN+rVV10 single point with band energies, 5 runs (10 atoms, 144 k-points): from 8 s (bands at 70 k-points) to 27 s (bands at 475 k-points) on 16 vCPUs, summing to 87 s.", "BoltzTraP2, band interpolation and Boltzmann transport, 3 runs (10 atoms, 2 bands): from 2 s (70 irreducible k-points) to 3 s (475 irreducible k-points) on 4 vCPUs (AMD EPYC), summing to 8 s.", "Together these used 24 vCPU-minutes."]}}